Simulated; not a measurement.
{"formula": "Sn4Te2SeS", "space_group": "P2/m", "property": "band gap", "method": {"name": "HSE06, without phonons or spin–orbit coupling, but for the values that name the coupling", "program": "dft", "known_error": "In our tests HSE06 closed several narrow gaps, of up to 0.3 eV, and an optical one of 0.75 eV. A zero can also be false where the real crystal has a lower symmetry."}, "notes": ["The calculation keeps the crystal's symmetry, so it could miss a gap that needs orbitals or charges to order, or atoms to pair.", "The change that spin–orbit coupling makes to the gap is from HSE06 made self-consistent with it.", "A gap that the coupling opens usually lies between inverted bands.", "The remaining notes are on the crystal's structure and ground state.", "The ground state's two gaps alone don't show whether spin–orbit coupling has inverted the bands."], "caution": "The crystal's structure or ground state is in some doubt; see the notes after the results.", "structure": {"cell": {"a": 7.446, "b": 4.327, "c": 7.492, "beta": 109.6}, "sites": [["Sn", "2m", 0.2706, 0, 0.7518], ["Sn", "2n", 0.273, 0.5, 0.2622], ["Te", "1a", 0, 0, 0], ["Te", "1f", 0, 0.5, 0.5], ["Se", "1e", 0.5, 0.5, 0], ["S", "1g", 0.5, 0, 0.5]], "relaxed_in": "r²SCAN+rVV10", "starting_structure": "a calculated one from the Alexandria database"}, "values": {"band_gap_eV": 0.0, "band_gap_with_spin_orbit_eV": 0.06}, "ground_state": {"method": "r²SCAN+rVV10", "program": "dft", "energy_above_hull_meV_per_atom": 50, "band_gap_eV": 0.0, "band_gap_with_spin_orbit_eV": 0.08, "magnetic_order": "none"}, "notes_on_the_results": {"notes": ["The valence and conduction bands overlap, by at least 0.04 eV.", "The remaining notes are on the crystal's structure and ground state.", "The ground state's bands, in r²SCAN+rVV10, touch or overlap only slightly, and that functional can close a real gap."]}, "run_times": {"this_property": ["HSE06 single point with band energies (8 atoms, 80 k-points, bands at 8 k-points): 3.0 min on 16 vCPUs (AMD EPYC).", "HSE06+SOC single point with band energies, 3 runs (8 atoms, 80 k-points): from 3.1 min (bands at 2 k-points) to 5.1 min (bands at 5 k-points) on 32 vCPUs, summing to 13 min.", "Together these used 7.8 vCPU-hours."]}}